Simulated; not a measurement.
{"formula": "Au3In", "space_group": "I4/mmm", "property": "relaxed structure and formation energy", "method": {"name": "r²SCAN", "program": "dft", "known_error": "On alloys and other crystals with few anions or none in our tests, it missed measured formation enthalpies by 0.05 eV per atom and volumes by 1.5% on average. Its competing phases and elements may have used any of our builds. Put on one zero, their energies agreed within 0.13 meV per atom in nine of ten, but about one magnetic run in fifty ended in another state."}, "notes": ["A learned potential took the relaxation's first steps, and DFT finished it. No distortion of lower symmetry was looked for, except any that an order of spins or orbitals brings, so the crystal may be unstable against one.", "The values with spin–orbit coupling rest on a further run, with no atom moved. All the others leave it out.", "The hull is built from a list of measured and predicted phases of these elements, in the same method. Most of those were relaxed by a learned potential and then loosely by DFT, which in a few left the potential's cell as it was.", "In our tests the cohesive energies of 22 transition metals missed by 0.4 eV per atom on average, and a compound carries its elements' errors in proportion.", "The states at the Fermi level are averaged over about 0.1 eV.", "A label such as Au1 counts that element's sites, in the structure's order.", "The formation energy is relative to fcc Au and tetragonal In."], "values": {"formation_energy_eV_per_atom": -0.132, "energy_above_hull_meV_per_atom": 9, "cohesive_energy_eV_per_atom": 3.3, "band_gap_eV": 0.0, "states_at_fermi_level_per_eV_per_atom": 0.29, "unenhanced_sommerfeld_coefficient_mJ_per_K2_per_mol_of_atoms": 0.67, "density_g_per_cm3": 15.95, "volume_Å3_per_atom": 18.37, "magnetic_order": "none", "formation_energy_with_spin_orbit_eV_per_atom": -0.132, "band_gap_with_spin_orbit_eV": 0.0, "states_at_fermi_level_with_spin_orbit_per_eV_per_atom": 0.3, "dimensions_of_bonding": 3, "is_polar": false, "nearest_neighbours_Å": {"Au–Au": 2.93, "Au–In": 2.93}, "neighbours": {"Au1": "4 In at 2.93 Å and 8 Au at 2.98 Å [cuboctahedron]", "Au2": "8 Au (4 at 2.93 and 4 at 2.98 Å) and 4 In at 2.98 Å [cuboctahedron]", "In": "12 Au (4 at 2.93 and 8 at 2.98 Å) [cuboctahedron]"}, "lowest_mixture_of_other_formulas": [{"formula": "Au10In3", "space_group": "P6_3/m", "share_of_atoms": 0.929, "formation_energy_eV_per_atom": -0.131, "structure_is_from": "the Materials Project"}, {"formula": "AuIn", "space_group": "Cmcm", "share_of_atoms": 0.071, "formation_energy_eV_per_atom": -0.28, "structure_is_from": "our own calculations"}], "energy_above_that_mixture_meV_per_atom": 9}, "measured": ["Measured on InAu3 (Pmmn): volume 17.98 Å³/atom (diffraction)."], "structure": {"cell": {"a": 4.148, "c": 8.543}, "sites": [["Au", "2a", 0, 0, 0], ["Au", "4d", 0, 0.5, 0.25], ["In", "2b", 0, 0, 0.5]], "relaxed_in": "r²SCAN", "before_relaxation": {"source": "a calculated one from the Alexandria database", "space_group": "I4/mmm", "cell": {"a": 4.192, "c": 8.639}, "sites": [["Au", "2a", 0, 0, 0], ["Au", "4d", 0, 0.5, 0.25], ["In", "2b", 0, 0, 0.5]]}}, "notes_on_the_results": {"notes": ["Another structure of this formula, a measured one (COD 1510500) in space group Pmmn, lies 8 meV per atom below the crystal. That structure has a formation energy of −0.140 eV per atom and 18.4 Å³ per atom, and is listed with 8 atoms in its primitive cell. On its own mesh of k-points, that structure's gap is zero in r²SCAN.", "No lower state came from starting with parallel spins."]}, "run_times": {"relaxation_and_ground_state": ["The learned potential PET-MAD, first guess at the structure, which DFT may not use (4 atoms): 20 s on 4 vCPUs (AMD EPYC).", "r²SCAN single point, 4 runs (4 atoms): from 4 s (432 k-points, light settings) to 6 s (432 k-points, spin-polarised, light settings) on 4 vCPUs (AMD EPYC), summing to 22 s.", "r²SCAN relaxation (4 atoms, 600 k-points, 5 steps): 7 s on 4 vCPUs (AMD EPYC).", "r²SCAN relaxation (4 atoms, 3,200 k-points, 6 steps): 12 s on 16 vCPUs (AMD EPYC).", "r²SCAN single point with band energies (4 atoms, 600 k-points, bands at 278 k-points): 10 s on 4 vCPUs (AMD EPYC).", "r²SCAN single point with density of states (4 atoms, 2,025 k-points): 11 s on 4 vCPUs (AMD EPYC).", "r²SCAN+SOC single point with density of states (4 atoms, 2,025 k-points): 13 s on 16 vCPUs (AMD EPYC).", "Together these used 11 vCPU-minutes."]}}